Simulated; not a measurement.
{"formula": "La9Al3N2", "space_group": "P-3m1", "property": "relaxed structure and formation energy", "method": {"name": "r²SCAN", "program": "dft", "known_error": "On alloys and other crystals with few anions or none in our tests, it missed measured formation enthalpies by 0.05 eV per atom and volumes by 1.5% on average. Its competing phases and elements may have used any of our builds. Put on one zero, their energies agreed within 0.13 meV per atom in nine of ten, but about one magnetic run in fifty ended in another state."}, "notes": ["A learned potential took the relaxation's first steps, and DFT finished it. No distortion of lower symmetry was looked for, except any that an order of spins or orbitals brings, so the crystal may be unstable against one.", "The hull is built from a list of measured and predicted phases of these elements, in the same method. Most of those were relaxed by a learned potential and then loosely by DFT, which in a few left the potential's cell as it was.", "The states at the Fermi level are averaged over about 0.1 eV.", "A label such as La1 counts that element's sites, in the structure's order.", "The formation energy is relative to double hcp La, fcc Al and N₂ molecules.", "Our list of phases has no other structure of this formula, so none was compared.", "r²SCAN can give a metal moments that are too large, or that the real one lacks, and can choose the wrong order."], "caution": "Some of these results are doubtful; see the notes after them.", "structure": {"cell": {"a": 7.173, "c": 8.782}, "sites": [["La", "3e", 0.5, 0, 0], ["La", "6i", 0.1706, 0.8294, 0.3295], ["Al", "1a", 0, 0, 0], ["Al", "2d", "1/3", "2/3", 0.6656], ["N", "2d", "1/3", "2/3", 0.1735]], "relaxed_in": "r²SCAN", "before_relaxation": {"source": "a calculated one from the Alexandria database", "space_group": "P-3m1", "cell": {"a": 7.168, "c": 8.774}, "sites": [["La", "3e", 0.5, 0, 0], ["La", "6i", 0.1707, 0.8293, 0.3293], ["Al", "1a", 0, 0, 0], ["Al", "2d", "1/3", "2/3", 0.6655], ["N", "2d", "1/3", "2/3", 0.1733]]}}, "values": {"formation_energy_eV_per_atom": -0.662, "energy_above_hull_meV_per_atom": 44, "cohesive_energy_eV_per_atom": 4.64, "band_gap_eV": 0.0, "states_at_fermi_level_per_eV_per_atom": 0.6, "unenhanced_sommerfeld_coefficient_mJ_per_K2_per_mol_of_atoms": 1.42, "density_g_per_cm3": 5.77, "volume_Å3_per_atom": 27.96, "magnetic_order": "ferromagnetic", "kind_of_order_is_decided_in_this_method": false, "net_moment_μB_per_formula_unit": 1.42, "dimensions_of_bonding": 3, "is_polar": false, "nearest_neighbours_Å": {"La–N": 2.44, "La–Al": 3.58}, "neighbours": {"La1": "2 N at 2.57 Å (180° apart), 8 La (4 at 3.54 and 4 at 3.59 Å) and 4 Al at 3.59 Å", "La2": "1 N at 2.44 Å, 8 La (2 at 3.50, 2 at 3.54 and 4 at 3.67 Å) and 4 Al (1 at 3.58 and 3 at 3.59 Å)", "Al1": "12 La at 3.59 Å [cuboctahedron]", "Al2": "12 La (3 at 3.58 and 9 at 3.59 Å) [cuboctahedron]", "N": "6 La (3 at 2.44 and 3 at 2.57 Å) [NLa₆ octahedron]"}, "lowest_mixture_of_other_formulas": [{"formula": "La3AlN", "space_group": "Pm-3m", "share_of_atoms": 0.714, "formation_energy_eV_per_atom": -0.884, "structure_is_from": "the Materials Project"}, {"formula": "La3Al", "space_group": "P6_3/mmc", "share_of_atoms": 0.286, "formation_energy_eV_per_atom": -0.259, "structure_is_from": "the Materials Project"}], "energy_above_that_mixture_meV_per_atom": 44}, "notes_on_the_results": {"notes": ["The relaxed crystal is itself among the listed phases, one from Alexandria.", "The magnetic order is undecided, since a rougher run with opposed spins, which are slight within the atomic spheres, ended near or below parallel spins and wasn't followed up."]}, "run_times": {"relaxation_and_ground_state": ["The learned potential PET-MAD, first guess at the structure, which DFT may not use (14 atoms): 18 s on 4 vCPUs (AMD EPYC).", "r²SCAN single point, 5 runs (14 atoms): from 14 s (100 k-points, light settings) to 60 s (100 k-points, spin-polarised, light settings) on 4 vCPUs (AMD EPYC), summing to 2.6 min.", "r²SCAN single point, 7 runs: from 10 s (14 atoms, 288 k-points) to 69 s (14 atoms, 100 k-points, spin-polarised, light settings) on 16 vCPUs (AMD EPYC), summing to 2.9 min.", "r²SCAN relaxation, 2 runs (14 atoms, 135 k-points): 17 s (7 steps) and 23 s (spin-polarised, 5 steps) on 16 vCPUs (AMD EPYC).", "r²SCAN single point with band energies (14 atoms, 288 k-points, bands at 74 k-points, spin-polarised): 51 s on 16 vCPUs (AMD EPYC).", "Together these used 82 vCPU-minutes."]}}